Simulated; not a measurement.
{"formula": "FeAsSe", "space_group": "P2_1/c", "property": "Bader charges", "method": {"name": "r²SCAN, with Bader's analysis of the density", "program": "our DFT code", "known_error": "In our tests on over 100 crystals, our DFT code's and VASP's mean charges of an element differed by 0.01 e in the median, and by about 0.3 e at most, in perchlorates, where our DFT code's match a calculation with all the electrons."}, "notes": ["A Bader charge is not an oxidation state: in a salt it's usually smaller, and in an alloy it also counts how the atoms share the space.", "Our own script averages the atoms' charges, and gives any maximum of the density on a bond between two like atoms of a non-metal or metalloid to those atoms."], "values": {"mean_charges_e": {"Fe": 0.43, "As": -0.03, "Se": -0.4}, "mean_basin_volumes_Å3": {"Fe": 10.5, "As": 17.8, "Se": 18.8}}, "structure": {"cell": {"a": 5.897, "b": 5.838, "c": 5.937, "beta": 112.9}, "sites": [["Fe", "4e", 0.2242, 0.0002, 0.2091], ["As", "4e", 0.3571, 0.6362, 0.123], ["Se", "4e", 0.1558, 0.1313, 0.8218]], "relaxed_in": "r²SCAN", "starting_structure": "a calculated one from the Materials Project"}, "ground_state": {"method": "r²SCAN", "program": "our DFT code", "energy_above_hull_meV_per_atom": 82, "magnetic_order": "none"}, "notes_on_the_results": {"notes": ["The remaining notes are on the crystal's structure and ground state.", "At its size, the gap in r²SCAN is typically 20 to 40% too narrow, by our tests, and can be under half the real one."]}, "run_times": {"this_property": ["Our DFT code, r²SCAN single point with Bader charges (12 atoms, 192 k-points): 55 s on 4 vCPUs (AMD EPYC)."]}}